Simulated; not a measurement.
{"formula": "BaGeF6", "space_group": "R-3m", "property": "point defect", "of": {"defect": "interstitial H"}, "method": {"name": "r²SCAN supercell at one k-point, searched from several starting structures in PBEsol, corrected for its size, and set against HSE06's band edges", "program": "VASP 6.6.1, with our DFT code for the band edges and the permittivity, and pydefect 0.10.1 for the correction", "known_error": "This sort of defect wasn't checked systematically, but donors' levels deeper than 0.1 eV were 0.4 eV from measured ones on average, and anion vacancies' 0.6 eV; formation energies were 0.5 eV off for Schottky and Frenkel pairs, nearly all in halides, and a like calculation of neutral oxygen vacancies was 0.8 eV off."}, "notes": ["Charges from +1 to −1 were calculated, in a supercell of 64 atoms whose images lie 9.7 Å apart. There, at one mean-value k-point, away from Γ, VASP relaxed ten defect structures with PBEsol, and then, with r²SCAN, the best at each charge that the defect held. A relaxation stops, often at its first step in the second functional, once it is predicted to gain under 4 meV more in the first or 8 meV in the second, and that gain is counted. One that runs out of steps may have up to 50 meV left. The size correction (after Kumagai and Oba) uses a static permittivity of 7.4 to 7.7 by axis.", "Only its likeliest places were calculated, so a lower one may have been missed. Only the nearest neighbours are listed, so longer bonds may be left out.", "The remaining notes are on the crystal's structure and ground state.", "The gap of a halide in r²SCAN is typically 25 to 35% too narrow, by our tests."], "caution": "Some of these results are doubtful; see the notes after them.", "values": {"stable_charges": null, "transition_levels": null, "formation_energy_with_fermi_level_at_valence_band_top_eV": null, "formation_energy_with_fermi_level_in_mid_gap_eV": null}, "structure": {"cell": {"a": 7.341, "c": 7.107}, "sites": [["Ba", "3a", 0, 0, 0], ["Ge", "3b", 0, 0, 0.5], ["F", "18h", 0.1137, 0.8863, 0.6515]], "relaxed_in": "r²SCAN", "starting_structure": "a measured one from the Crystallography Open Database"}, "ground_state": {"method": "r²SCAN", "program": "our DFT code", "energy_above_hull_meV_per_atom": 0, "magnetic_order": "none"}, "notes_on_the_results": {"notes": ["The band edges are HSE06's, by our DFT code, 8.6 eV apart. Aligned by the mean electrostatic potential, HSE06's valence-band top lies 1.14 eV below r²SCAN's, and its conduction-band bottom 0.42 eV above r²SCAN's, whose gap is 7.00 eV with the supercell's settings. Unless it is said below, a deep level stays put while those edges move, so its depth changes by that edge's shift.", "The defect's levels aren't settled, since at a charge of −1 the whole cell rearranged. Started from the same rearrangement, the perfect supercell gains nothing that matters in PBEsol, so the rearrangement is the defect's own, and reaches too far for this cell.", "The study goes on without counting those runs of the defect, so none of the numbers below is settled. That leaves no calculated state at a charge of −1, though one there may be stable. It may lie far lower, so any formation energy below may be far too high, and any charge beyond those that were calculated is a guess. As the Fermi level rises through the gap, the defect's charge goes from +1 to 0. (+1/0) lies 6.50 eV above the valence-band top and 2.06 eV below the conduction-band bottom. A missing state could only deepen the donor level.", "At a charge of +1, it has 2 F at 1.09 to 1.22 Å. At a charge of 0, with one unpaired electron and 50% of the atoms' spin on one Ge, it has 1 F at 1.00 Å.", "Formation energy, not settled: 1.07 eV with the Fermi level in mid-gap (−3.21 eV at the valence-band top and 3.29 eV at the conduction-band bottom), under the conditions of growth that favour the defect most, with a chemical potential, counted from the element at 0 K, of −0.71 eV for H, in equilibrium with H₂ gas at 1000 K and 1 bar. Steam and other gaseous compounds are counted only as solids at 0 K, so in a crystal that hydrogen reduces easily the true energy is higher. Where the energy is below zero, the defect would form until it had moved the Fermi level. From H₂ gas at 1000 K and 1 bar, whatever else that would form, H⁺ costs −3.21 eV with the Fermi level at the valence-band top.", "At a charge of 0 the defect can capture a hole from the valence-band top, which frees 6.50 eV. Its luminescence isn't settled, since its levels aren't, so these numbers are only for information. The atoms then move, by 4.6 amu^½ Å in mass-weighted distance, and give 2.77 eV to phonons, so the emission peaks at 3.73 eV. Of that relaxation, 0.55 eV is the correction for the cell's size, mostly for the ions' polarisation beyond it. The motion and its forces are only those within the cell. By the forces that set off that motion, the phonons' mean energy is 58 meV, and so the Huang–Rhys factor is 47. That makes the band 0.95 eV wide at half its height in the cold, and 1.05 eV at 300 K. The two states' parabolas cross 1.3 eV up, which is the classical barrier to capture without light. Any error in HSE06's gap passes into these energies.", "These further numbers aren't settled. A state at a charge of −1 isn't counted, since the whole cell rearranged. If it is counted, then by r²SCAN's own states, at +1, 0 and −1, (+1/−1) lies 2.72 eV below the conduction-band bottom."]}, "run_times": {"this_property": ["Our DFT code, r²SCAN single point (8 atoms, 100 k-points): 8 s on 4 vCPUs (AMD EPYC).", "Our DFT code, HSE06 single point (8 atoms, 54 k-points): 12 s on 16 vCPUs (AMD EPYC).", "Our DFT code, r²SCAN single point with band energies (8 atoms, 160 k-points, bands at 4 k-points): 9 s on 4 vCPUs (AMD EPYC).", "Our DFT code, r²SCAN DFPT Γ-point phonons, permittivity and Born charges with their ground state (8 atoms, 100 k-points, further k-points of its own for the field's response): 12 s on 16 vCPUs (AMD EPYC).", "pydefect, finite-size charge corrections, 12 runs: 3 s each on 4 vCPUs (AMD EPYC), summing to 36 s.", "Its runs, timed or not, include those on the perfect crystal, and any on an element, but not those behind its hull of competing phases."]}}